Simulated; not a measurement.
{"formula": "C4H6LiN3O6", "space_group": "P-1", "property": "spin–orbit splittings at the band edges", "method": {"name": "r²SCAN with spin–orbit coupling", "program": "dft", "known_error": "In our tests on 11 semiconductors with no atom heavier than tellurium, r²SCAN's split-off energies were typically 5% under the measured ones (in Carrier and Wei, arXiv:cond-mat/0403409), while its gaps are usually too narrow, and its spin splittings have had only one test against measurement (Sakano et al., arXiv:1205.3005)."}, "notes": ["The bands, and so the gap, were made self-consistent with spin–orbit coupling, with no atom moved.", "The crystal has an inversion, which with time reversal keeps every level twofold, so no band's spins are split.", "Coordinates of k are in the reciprocal axes of the conventional cell.", "The remaining notes are on the crystal's structure and ground state.", "In a crystal of molecules, the gap in r²SCAN+rVV10 was typically 35 to 45% narrower than by G₀W₀ in our tests."], "values": {"r²SCAN_gap_without_the_coupling_eV": 3.93, "r²SCAN_gap_with_the_coupling_eV": 3.93, "valence_top_at": "Γ", "conduction_bottom_at": "zone-boundary point k = (0, 0.5, 0.5)", "valence_spin_splitting_meV": 0, "valence_spin_splitting_coefficient_α_eV_Å": 0, "conduction_spin_splitting_meV": 0, "conduction_spin_splitting_coefficient_α_eV_Å": 0}, "structure": {"cell": {"a": 5.003, "b": 7.746, "c": 10.006, "alpha": 67.61, "beta": 77.72, "gamma": 87.35}, "sites": [["Li", "2i", 0.0117, 0.1694, 0.0146], ["C", "2i", -0.0031, 0.7398, 0.7256], ["C", "2i", 0.0817, 0.7054, 0.4691], ["C", "2i", 0.1223, 0.6715, 0.6193], ["C", "2i", 0.2294, 0.1348, 0.2673], ["O", "2i", 0.1241, 0.2025, 0.5686], ["O", "2i", 0.2148, 0.0752, 0.8616], ["O", "2i", 0.2314, 0.6964, 0.1101], ["O", "2i", 0.2529, 0.6421, 0.3906], ["O", "2i", 0.2935, 0.0918, 0.1588], ["O", "2i", 0.3567, 0.0729, 0.3772], ["N", "2i", 0.1208, 0.6697, 0.8418], ["N", "2i", 0.3143, 0.5618, 0.6804], ["N", "2i", 0.3119, 0.5607, 0.8148], ["H", "2i", 0.1882, 0.1268, 0.76], ["H", "2i", 0.2312, 0.6926, 0.209], ["H", "2i", 0.273, 0.1241, 0.4579], ["H", "2i", 0.3862, 0.6248, 0.089], ["H", "2i", 0.4017, 0.0303, 0.8554], ["H", "2i", 0.4565, 0.4864, 0.6363]], "relaxed_in": "r²SCAN+rVV10", "starting_structure": "a measured one from the Crystallography Open Database"}, "ground_state": {"method": "r²SCAN+rVV10", "program": "dft", "energy_above_hull_meV_per_atom": 149, "magnetic_order": "none"}, "notes_on_the_results": {"notes": ["Without the coupling, neither edge is a threefold level that lies clear of the other bands, so no split-off energy is given.", "The remaining notes are on the crystal's structure and ground state.", "Its volume ends 8% smaller than in the measured structure from which it began. The calculation leaves out thermal and zero-point expansion."]}, "run_times": {"this_property": ["r²SCAN single point, 2 runs (40 atoms): 7 s (30 k-points) and 15 s (120 k-points) on 16 vCPUs.", "r²SCAN single point with band energies, 3 runs (40 atoms, 30 k-points): from 11 s (bands at 30 k-points) to 17 s (bands at 113 k-points) on 16 vCPUs (AMD EPYC), summing to 42 s.", "r²SCAN+SOC single point with band energies (40 atoms, 30 k-points, with a search for the band edges over many further k-points): 23 s on 16 vCPUs (AMD EPYC).", "Together these used 23 vCPU-minutes."]}}